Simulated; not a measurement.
{"formula": "LuV0.25Fe0.75O3", "space_group": "Pnma", "property": "random alloy", "of": {"alloy": "LuV1-xFexO3", "x": 0.75}, "method": {"name": "r²SCAN+U (U = 2.5 eV on Fe and 1 eV on V) on a special quasirandom cell of 80 atoms, at 0 K and without the entropy of mixing; the gap is HSE06's without spin–orbit coupling, from that cell's highest filled level to its lowest empty one", "program": "The DFT code, and icet 4.0 for the arrangement", "known_error": "In our tests on 44 magnetic insulators of 3d metals, HSE06 missed the measured gap, mostly an edge of absorption, by 0.7 eV on average, and was usually too wide."}, "notes": ["The gap is that of one small arrangement, whose outermost levels may lie on a few atoms, so it can differ in a larger cell.", "In our tests two codes' mixing energies differed by up to 1.3 meV per atom, which here would be 0.03 eV in the interaction parameter.", "r²SCAN+U can choose the wrong magnetic order for an end member, or give one to a crystal that really has none.", "The cell holds only 4 V atoms, so it is a rough stand-in for a random alloy.", "The distances are means over each shared site's 6 nearest atoms.", "The formation energy is relative to hcp Lu (ferromagnetic in r²SCAN, unlike the real metal; the moments lower that metal by about 25 meV per Lu atom), Fe's fitted energy, V's fitted energy and O₂'s fitted energy."], "caution": "Some of these results are doubtful; see the notes after them.", "values": {"band_gap_eV": 2.3, "mixing_energy_meV_per_atom": 1.6, "interaction_parameter_eV_per_shared_site": 0.043, "formation_energy_eV_per_atom": -2.939, "net_spin_moment_μB_per_atom": 0.0, "mean_sizes_of_spin_moments_in_atomic_spheres_μB": {"Fe": 3.93, "V": 1.43}, "density_g_per_cm3": 8.41, "volume_Å3_per_atom": 10.96, "volume_above_vegards_law_percent": 0.0, "mean_nearest_neighbour_distances_Å": {"V–O": 2.01, "Fe–O": 2.02}}, "structure": {"cell": {"a": 5.575, "b": 7.561, "c": 5.199}, "sites": [["Lu", "4c", 0.0725, 0.25, 0.4778], [{"V": 0.25, "Fe": 0.75}, "4a", 0, 0, 0], ["O", "4c", 0.4517, 0.25, 0.6245], ["O", "8d", 0.1912, 0.563, 0.6901]], "relaxed_in": "r²SCAN+U", "starting_structure": "one between the relaxed LuVO3 and LuFeO3, both begun in the structure of LuVO3, which is a calculated one from the Materials Project"}, "ground_state": {"method": "r²SCAN+U", "program": "dft", "energy_above_hull_meV_per_atom": 2}, "notes_on_the_results": {"notes": ["Those differ slightly, which adds to the error of any difference between the runs, and can by itself fail a check.", "The cell's spins were started in the antiferromagnetic order that was found for LuFeO3, with its ions' orbitals filled as in the end members. Another cell, which was started in LuVO3's order, gave a mixing energy of 29.6 meV per atom, at x = 0.75. No other start was tried, so a lower state may exist, and a real alloy's spins may be disordered. The mixing energy is taken from each end member's own lowest state, which for LuVO3 is ferromagnetic.", "The structure is the supercell's average, in LuVO3's symmetry, and the atoms lie up to 0.04 Å from its sites. A learned potential took the relaxation's first steps, and DFT finished it."]}, "run_times": {"this_property": ["r²SCAN+U single point, 14 runs (20 atoms): from 8 s (24 k-points, spin-polarised, light settings) to 52 s (180 k-points, spin-polarised) on 4 vCPUs, summing to 6.1 min.", "r²SCAN+U single point, 17 runs (spin-polarised): from 15 s (20 atoms, 54 k-points, light settings) to 63 s (40 atoms, 96 k-points) on 16 vCPUs (AMD EPYC), summing to 8.3 min.", "r²SCAN+U search for the lowest filling of the orbitals, 3 runs (20 atoms, 18 k-points, spin-polarised, light settings): 47 s to 14 min each on 4 vCPUs, summing to 16 min.", "r²SCAN+U relaxation (20 atoms, 90 k-points, spin-polarised, 9 steps): 2.0 min on 4 vCPUs (AMD EPYC 9R45).", "r²SCAN+U relaxation, 2 runs (spin-polarised, 4 steps): 45 s (20 atoms, 192 k-points) and 65 s (40 atoms, 3×3×3 k-mesh) on 16 vCPUs (AMD EPYC).", "r²SCAN+U single point with band energies, 3 runs (20 atoms, 192 k-points, spin-polarised): from 30 s (bands at 7 k-points) to 2.5 min (bands at 74 k-points) on 4 vCPUs, summing to 4.3 min.", "The learned potential PET-OMat, first guess at the structure, which DFT may not use (20 atoms): 10 s on 4 vCPUs (Intel Xeon).", "r²SCAN+U single point, 15 runs (20 atoms): from 11 s (54 k-points, light settings) to 49 s (54 k-points, spin-polarised) on 4 vCPUs (AMD EPYC), summing to 6.5 min.", "r²SCAN+U single point, 17 runs (spin-polarised): from 12 s (40 atoms, 24 k-points, light settings) to 24 min (80 atoms, 48 k-points) on 16 vCPUs (AMD EPYC), summing to 38 min.", "r²SCAN+U relaxation, 5 runs (spin-polarised): from 15 s (20 atoms, 54 k-points, 5 steps) to 25 min (80 atoms, 48 k-points, 2 steps) on 16 vCPUs, summing to 50 min.", "r²SCAN+U single point with band energies, 4 runs (spin-polarised): from 27 s (20 atoms, 200 k-points, bands at 35 k-points) to 11 min (80 atoms, 48 k-points, bands at 37 k-points) on 16 vCPUs (AMD EPYC), summing to 21 min.", "The learned potential PET-OMat, relaxations of the shaken end members, with the choice of their supercell (80 atoms): 25 s on 4 vCPUs (Intel Xeon).", "icet and the learned potential PET-OMat, search for a special quasirandom structure, and its relaxation to start DFT from (80 atoms): 36 s on 4 vCPUs (Intel Xeon).", "r²SCAN+U relaxation, with its SCF unconverged (80 atoms, 3×3×3 k-mesh, spin-polarised): 68 min on 16 vCPUs (AMD EPYC).", "r²SCAN+U relaxation, unconverged (80 atoms, 3×3×3 k-mesh, spin-polarised, 6 steps): 5.0 h on 32 vCPUs (Intel Xeon).", "r²SCAN+U relaxation (80 atoms, 3×3×3 k-mesh, spin-polarised, 6 steps): 2.3 h on 16 vCPUs (AMD EPYC).", "HSE06 single point (80 atoms, 8 k-points, spin-polarised): 7.8 min on 32 vCPUs (AMD EPYC).", "Together these used 254 vCPU-hours.", "Its runs, timed or not, include those on its pure end members."]}}